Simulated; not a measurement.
{"formula": "TaW", "space_group": "Cm", "property": "surface energy and work function", "of": {"face": "(0 0 1)", "terminations": ["Ta, with Ta at 1.01 Å and W at 2.03 Å beneath it as cut", "W, with Ta at 1.02 Å and W at 2.00 Å beneath it as cut"]}, "method": {"name": "r²SCAN on a slab", "program": "dft", "known_error": "In our r²SCAN tests, work functions were 0.2 eV too low on average and up to 0.7 (37 faces of 16 crystals), and five elements' mean surface energies within 21% of measurement; compounds' are untested."}, "notes": ["The surface stress is rough: in our test on one face of a metal, it went from 0.8 to 1.9 N/m with the mesh and the thickness.", "The cut breaks 36.3 Ta–W (2.77 to 3.32 Å), 18.2 Ta–Ta (2.86 to 3.27 Å) and 6.1 W–W (3.27 Å) bonds per nm², for the two new faces together.", "The slab's two sides differ, so its energy and stress are their means, and any pair of numbers is in the order of the terminations.", "The slab is bare and stoichiometric. A learned potential (PET-OMat) chose its cut and starting positions, from which r²SCAN relaxed it, with its middle held. A reconstruction may have been missed, and no other thickness was tried.", "The values leave out spin–orbit coupling."], "structure": {"cell": {"a": 10.266, "b": 3.217, "c": 6.451, "beta": 108.47}, "sites": [["Ta", "2a", 0, 0, 0], ["Ta", "2a", 0.0006, 0, 0.4938], ["Ta", "2a", 0.3249, 0, 0.659], ["W", "2a", 0.3265, 0, 0.1595], ["W", "2a", 0.6661, 0, 0.8334], ["W", "2a", 0.6676, 0, 0.3266]], "relaxed_in": "r²SCAN", "starting_structure": "a calculated one from the Alexandria database", "slab": {"atoms": 18, "thickness_A": 18.4, "surface_cell": {"a": 3.22, "b": 5.38, "gamma": 107.4}}}, "values": {"mean_surface_energy_J_per_m2": 3.41, "work_function_eV": [3.81, 4.03], "mean_tensile_surface_stress_averaged_over_directions_N_per_m": 2.9, "outer_atoms_move_out_from_slab_middle_A": [{"Ta": -0.16}, {"W": -0.23}]}, "ground_state": {"method": "r²SCAN", "program": "dft", "energy_above_hull_meV_per_atom": 13, "magnetic_order": "none"}, "notes_on_the_results": {"notes": ["The remaining notes are on the crystal's structure and ground state.", "The crystal lies 13 meV per atom above another structure of this formula, one from OQMD in space group Imma."]}, "run_times": {"this_property": ["The learned potential PET-OMat, first guess at the structure, which DFT may not use (6 atoms): 11 s on 4 vCPUs (AMD EPYC).", "The learned potential PET-OMat, screening and relaxations of candidate slabs, 3 runs (at most 112 atoms): from 34 s (1 face) to 1.8 min (14 faces) on 16 vCPUs (AMD EPYC), summing to 3.0 min.", "r²SCAN relaxation in a fixed cell, 3 runs (cell with vacuum, 6 steps): from 57 s (18 atoms, 72 k-points) to 2.5 min (30 atoms, 35 k-points) on 16 vCPUs (Intel Xeon), summing to 4.6 min.", "r²SCAN single point, 6 runs: from 33 s (18 atoms, 153 k-points, cell with vacuum) to 1.9 min (30 atoms, 77 k-points, cell with vacuum) on 16 vCPUs (Intel Xeon), summing to 6.6 min.", "Together these used 3.8 vCPU-hours.", "These runs were for 3 cuts of its faces together."]}}